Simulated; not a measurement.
{"formula": "H2Si2O3", "space_group": "R-3", "property": "band gap", "method": {"name": "HSE06, without phonons or spin–orbit coupling, but for the values that name the coupling", "program": "dft", "known_error": "In our tests on crystals of molecules or rare-gas atoms, HSE06's gap was 2 to 4.6 eV narrower than our G₀W₀'s and 3.8 narrower than one measured band gap, though 0.3 above one edge of absorption."}, "notes": ["Coordinates of k are in the reciprocal axes of the conventional cell."], "structure": {"cell": {"a": 8.898, "c": 14.793}, "sites": [["H", "6c", 0, 0, 0.2189], ["H", "18f", 0.0061, 0.1662, 0.0734], ["Si", "6c", 0, 0, 0.3174], ["Si", "18f", 0.0092, 0.5553, 0.2275], ["O", "18f", 0.0081, 0.4135, 0.158], ["O", "18f", 0.0856, 0.8875, 0.6459]], "relaxed_in": "r²SCAN+rVV10", "starting_structure": "a measured one from the Crystallography Open Database"}, "values": {"band_gap_eV": 8.09, "gap_type": "indirect", "valence_top_at": "zone-boundary point k = (0, 0, 1.5)", "conduction_bottom_at": "Γ", "least_direct_gap_eV": 8.25, "least_direct_gap_at": "Γ", "band_gap_with_spin_orbit_eV": 8.09}, "ground_state": {"method": "r²SCAN+rVV10", "program": "dft", "energy_above_hull_meV_per_atom": 35, "band_gap_eV": 6.82, "magnetic_order": "none"}, "notes_on_the_results": {"notes": ["Spin–orbit coupling doesn't change the gap in r²SCAN on this structure, and so is taken not to change HSE06's.", "The remaining notes are on the crystal's structure and ground state.", "Its volume ends 6% smaller than in the measured structure from which it began. The calculation leaves out thermal and zero-point expansion."]}, "run_times": {"this_property": ["HSE06 single point with band energies (28 atoms, 3×3×3 k-mesh, bands at 3 k-points): 18 s on 16 vCPUs (AMD EPYC).", "r²SCAN single point (28 atoms, 32 k-points): 7 s on 4 vCPUs (AMD EPYC).", "r²SCAN single point (28 atoms, 162 k-points): 8 s on 16 vCPUs (AMD EPYC).", "r²SCAN single point with band energies, 2 runs (28 atoms, 32 k-points): 6 s (bands at 15 k-points) and 9 s (bands at 52 k-points) on 16 vCPUs (AMD EPYC).", "r²SCAN single point with band energies (28 atoms, 32 k-points, bands at 13 k-points): 11 s on 4 vCPUs (AMD EPYC).", "r²SCAN+SOC single point with band energies (28 atoms, 32 k-points, with a search for the band edges over many further k-points): 11 s on 16 vCPUs (AMD EPYC).", "Together these used 15 vCPU-minutes.", "Of these, the runs added for a study of the band edges with spin–orbit coupling (methods run: r²SCAN, r²SCAN+SOC) used 10 vCPU-minutes.", "A calculation may also rest on runs that weren't added for it."]}}